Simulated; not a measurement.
{"formula": "Fe3Ir", "space_group": "Fm-3m", "property": "magnetocrystalline anisotropy and orbital moments", "method": {"name": "r²SCAN with spin–orbit coupling, by second variation with a local stand-in for r²SCAN's exchange–correlation kernel in the spins' response", "program": "dft", "known_error": "We haven't tested its orbital moments against measurements."}, "notes": ["These values belong to the calculated collinear order, which may well not be the real one, and another order would have others.", "Orbital moments are means over a site's atoms, within atomic spheres, in second variation, and positive where parallel to the atom's spin.", "The finest k-mesh has 729 points, with 41 empty bands and a smearing of 0.1 eV.", "An element's sites are numbered as they come in the structure.", "The remaining notes are on the crystal's structure and ground state.", "r²SCAN puts the magnetic metals Cr, Fe and Co too low in energy beside many of their compounds, so one that has been made can seem unstable, most of all where that element is among its competing phases.", "The magnetic orders were compared without spin–orbit coupling, which is strong on Ir, and can change which is lowest.", "r²SCAN can give a metal moments that are too large, or that the real one lacks, and can choose the wrong order."], "values": {"anisotropy_constant_MJ_per_m3": null, "spin_magnetisation_T": 2.19, "orbital_moments_μB": {"spins along a": {"Fe1": 0.061, "Fe2": 0.085, "Ir": 0.079}}}, "structure": {"cell": {"a": 5.882}, "sites": [["Fe", "4a", 0, 0, 0], ["Fe", "8c", 0.25, 0.25, 0.25], ["Ir", "4b", 0.5, 0.5, 0.5]], "relaxed_in": "r²SCAN", "starting_structure": "a calculated one from the Alexandria database"}, "ground_state": {"method": "r²SCAN", "program": "dft", "energy_above_hull_meV_per_atom": 7, "magnetic_order": "ferromagnetic"}, "notes_on_the_results": {"notes": ["Spin–orbit coupling is added to the collinear state by second variation. In r²SCAN the spin moments within atomic spheres are Fe1 2.88, Fe2 3.08, Ir 0.90 μB.", "The crystal and its order are cubic, so to second order in the coupling no direction is favoured. The fourth-order constant that is left isn't calculated. In a metal it is usually some hundredths of a MJ/m³, but can be much more where an atom has a large orbital moment.", "The remaining notes are on the crystal's structure and ground state.", "The crystal lies 7 meV per atom above another structure of this formula, one built by analogy with a form of Fe₃Co, in space group P4/mmm."]}, "run_times": {"this_property": ["r²SCAN single point with force-theorem magnetic anisotropy (4 atoms, 9×9×9 k-mesh, spin-polarised): 12 s on 4 vCPUs (AMD EPYC)."]}}